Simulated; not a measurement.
{"formula": "Tl9SmTe6", "space_group": "I4/m", "property": "orbital make-up of the electronic states", "method": {"name": "r²SCAN+rVV10, with Löwdin's projections of the states", "program": "our DFT code", "known_error": "In our tests on 61 crystals, our DFT code and VASP agreed within 0.05 eV on a centre and 1 point on a share nine times in ten, but another choice of orbitals often changes a share by 10 to 60% of itself, and typically moves a centre by 0.1 eV, or by 0.3 for an early metal's d and 0.7 for a metal's p."}, "notes": ["Our DFT code projects the states on free atoms' orbitals, made orthogonal by Löwdin's method, and our own script averages over energy, so counts and shares are approximate.", "A shell's centre is the mean energy of the middle 80% of its filled states, over all its element's atoms, and its marks are the means around their 10% and 90% points. Its count includes its share of the bonds, so a formally empty shell has one too.", "Energies are from the valence-band top, and states are counted down to −17 eV. A shell may have gaps between its marks, so its centre is a mean and needn't be a level. Weight in a distant band can pull a mark far out, and the centre too.", "The shares of the highest filled and the lowest empty state are means over any states that are degenerate with them. Those within 0.3 eV can differ, since a flatter band nearby can outweigh that state.", "The rest of the states lies in shells that aren't named, such as most elements' outer s, or in no orbital, as between the atoms. Most metals' empty p shells aren't projected on, so their neighbours' counts and shares take in part of that weight.", "The d shell of Sm is wide enough to take in part of the neighbours' states, so its weight in the filled states can be too high.", "These states are calculated without spin–orbit coupling, which would split Te 5p and Tl 6p.", "The remaining notes are on the crystal's structure and ground state.", "Sm is calculated as trivalent, with its 4f electrons held in the core, so their moment and levels are left out. Its PAW file is pslibrary's, regenerated with an added f projector that was set by agreement with VASP.", "Sm's empty 4f level may really lie below the conduction band, and narrow the gap.", "Without spin–orbit coupling, a narrow gap in r²SCAN+rVV10 of a compound of Sb, Te, Hg or Tl can be too wide as well as too narrow.", "With spin–orbit coupling a gap in r²SCAN+rVV10 is usually too narrow, so it needn't be nearer the real one than the gap without.", "The ground state's values with spin–orbit coupling are our DFT code's without it, plus the changes that VASP finds in r²SCAN, since our DFT code can't add it with our PAW files that hold 4f electrons in the core."], "caution": "The crystal's structure or ground state is in some doubt; see the notes after the results.", "values": {"filled_shells": {"Tl 6s": {"electrons_per_atom": 1.8, "centre_eV": -5.18, "lower_mark_eV": -7.2, "upper_mark_eV": -1.3}, "Tl 6p": {"electrons_per_atom": 1.2, "centre_eV": null, "lower_mark_eV": null, "upper_mark_eV": -1.2}, "Sm 5d": {"electrons_per_atom": 1.9, "centre_eV": null, "lower_mark_eV": null, "upper_mark_eV": -1.0}, "Te 5s": {"electrons_per_atom": 1.7, "centre_eV": -10.66, "lower_mark_eV": -11.9, "upper_mark_eV": -7.9}, "Te 5p": {"electrons_per_atom": 4.4, "centre_eV": -1.96, "lower_mark_eV": -4.8, "upper_mark_eV": -0.7}}, "shares_within_0.3_eV_of_the_valence_band_top_percent": {"Te 5p": 58, "Tl 6s": 30, "Tl 6p": 11, "Te 5s": 1, "the rest": 1}, "shares_within_0.3_eV_of_the_conduction_band_bottom_percent": {"Tl 6p": 69, "Te 5s": 8, "Sm 5d": 7, "Te 5p": 7, "Tl 6s": 6, "the rest": 3}, "shares_of_the_highest_filled_state_percent": {"Te 5p": 55, "Tl 6s": 34, "Tl 6p": 9, "Te 5s": 1, "the rest": 1}, "shares_of_the_lowest_empty_state_percent": {"Tl 6p": 76, "Te 5s": 9, "Tl 6s": 8, "Te 5p": 2, "Sm 5d": 2, "the rest": 4}}, "structure": {"cell": {"a": 8.895, "c": 13.179}, "sites": [["Tl", "2a", 0, 0, 0], ["Tl", "16i", 0.1382, 0.3445, 0.1602], ["Sm", "2b", 0, 0, 0.5], ["Te", "4e", 0, 0, 0.2626], ["Te", "8h", 0.1748, 0.6511, 0]], "relaxed_in": "r²SCAN+rVV10", "starting_structure": "a calculated one from the Materials Project"}, "ground_state": {"method": "r²SCAN+rVV10", "program": "our DFT code", "energy_above_hull_meV_per_atom": 0, "magnetic_order_without_4f_moments": "none"}, "notes_on_the_results": {"notes": ["Part of Tl 6p lies far down, among the s bands, which pull its lower mark down to −10.8 eV, and can pull its centre too, which comes out at −4.04 eV, so neither is given as a value.", "Part of Sm 5d lies far down, among the s bands, which pull its lower mark down to −9.1 eV, and can pull its centre too, which comes out at −2.87 eV, so neither is given as a value.", "The remaining notes are on the crystal's structure and ground state.", "The ground state's band edges weren't searched for again with spin–orbit coupling, so its gap with that may be too wide."]}, "run_times": {"this_property": ["Our DFT code, r²SCAN+rVV10 single point with density of states (16 atoms, 5×5×5 k-mesh, 9×9×9 k-mesh for the density of states): 72 s on 16 vCPUs (AMD EPYC)."]}}